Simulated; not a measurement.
{"formula": "KYbSiS4", "space_group": "P2_1", "property": "relaxed structure and ground state", "method": {"name": "MS2", "program": "VASP 6.6.1", "in_general": "The crystal is relaxed with density functional theory in VASP, a plane-wave PAW code, using MS2, a meta-GGA functional, with spin. DFT starts from a learned potential's guess (PET-MAD or PET-OMat) where that lies near the starting structure, and from the starting structure too where the guess goes far. A few collinear magnetic orders are tried wherever a moment survives, and the relaxation keeps the starting symmetry unless such an order lowers it. All this is at 0 K, for perfectly ordered crystals, without zero-point energy, spin–orbit coupling, a Hubbard U or long-range dispersion forces. VASP gives the energies, forces and stresses, and our own optimiser moves the atoms and the cell, with the stress corrected for the finite cutoff. In our tests, runs on one structure settled in states up to 0.17 eV per atom apart, and volumes were up to 8% too small."}, "notes": ["Yb's 4f electrons are in the valence. Functionals often place such levels poorly, and we haven't tested MS2 on them."], "caution": "Some of these results are doubtful; see the notes after them.", "values": {"volume_Å3_per_atom": 24.65, "density_g_per_cm3": 3.55, "formation_energy_eV_per_atom": -1.421, "band_gap_eV": 0.25, "least_direct_gap_eV": 0.26, "magnetic_order": "ferromagnetic", "net_spin_moment_μB_per_formula_unit": 1.0, "largest_atomic_spin_moment_μB": 0.75}, "structure": {"cell": {"a": 6.393, "b": 6.61, "c": 8.542, "beta": 107.06}, "sites": [["K", "2a", 0.2328, 0, 0.4355], ["Yb", "2a", 0.2666, 0.9723, 0.9482], ["Si", "2a", 0.2775, 0.5184, 0.172], ["S", "2a", 0.0735, 0.5795, 0.9327], ["S", "2a", 0.0791, 0.521, 0.3287], ["S", "2a", 0.4799, 0.2472, 0.7815], ["S", "2a", 0.47, 0.2526, 0.1962]], "relaxed_in": "MS2", "starting_structure": "a measured one from the Crystallography Open Database", "before_relaxation": {"space_group": "P2_1", "cell": {"a": 6.316, "b": 6.557, "c": 8.571, "beta": 108.09}, "sites": [["K", "2a", 0.2301, 0, 0.4358], ["Yb", "2a", 0.2693, 0.9786, 0.9505], ["Si", "2a", 0.2821, 0.5157, 0.174], ["S", "2a", 0.0746, 0.5715, 0.931], ["S", "2a", 0.0833, 0.5148, 0.3298], ["S", "2a", 0.4751, 0.2507, 0.7815], ["S", "2a", 0.4825, 0.2515, 0.2002]]}}, "measured": ["Measured at 298 K: a = 6.316 Å, b = 6.557 Å, c = 8.571 Å and β = 108.09° (Zeitschrift für Kristallographie - New Crystal Structures 220, 293, 2005; COD 8102900). The relaxed volume is 2.3% larger. In the measured cell, the relaxed fractional coordinates put every atom within 0.08 Å of its measured place."], "notes_on_the_results": {"notes": ["Relaxed KYbSiS₄: space group P2_1, 14 atoms in the primitive cell, 24.65 Å³ per atom, 3.55 g/cm³", "Neighbours: K has 8 S at 3.22 to 3.62 Å [1 more S at 4.27 Å]. Yb has 7 S at 2.74 to 2.89 Å. Si has 4 S (1 at 2.10 and 3 at 2.12 Å) [SiS₄ tetrahedron, angles 102 to 115°]. S1 has 1 Si at 2.12 Å, 2 Yb at 2.75 and 2.86 Å and 1 K at 3.22 Å. S2 has 1 Si at 2.10 Å, 1 Yb at 2.74 Å and 3 K (1 at 3.23, 1 at 3.36 and 1 at 3.62 Å). S3 and S4 have 1 Si at 2.12 Å, 2 Yb at 2.77 to 2.89 Å and 2 K at 3.33 to 3.56 Å. The shortest Yb–Si distance is 3.34 Å and K–Si 3.86 Å.", "DFT ends in this structure from the starting structure.", "Formation energy: −1.421 eV per atom, from bcc K (space group Im-3m), fcc Yb (space group Fm-3m), Si (space group Fd-3m) and orthorhombic S₈ (space group Fddd).", "Magnetism: undecided, since the lowest states are too close to rank with confidence. One has opposed spins and no net moment, and the results here are for another, which is ferromagnetic, with a net moment of 1.00 μB per formula unit (μ₀M = 0.068 T). The moments within atomic spheres, whose radii are about 0.4 of each atom's shortest bond and so grow with it, are Yb 0.75, S1 0.04, S2 0.03, S3 0.03, S4 0.04 μB.", "No state is clearly lower than this one, of those found from 11 collinear starts. On the structure relaxed from parallel spins, rougher runs with fewer k-points give the states these energies in meV per Yb, by the share of Yb–Yb pairs that are opposed: all at 4.37 Å, all at 5.01 Å, none at 6.39 Å and none at 8.12 Å, −6.7; none at 4.37 Å, none at 5.01 Å, none at 6.39 Å and all at 8.12 Å, −4.2; none at 4.37 Å, all at 5.01 Å, all at 6.39 Å and none at 8.12 Å, −4.0; half at 4.37 Å, half at 5.01 Å, none at 6.39 Å and half at 8.12 Å, −3.9; parallel, 0. With each relaxed and with the full k-points, the best other state lies 2.3 meV per Yb lower. That is within these runs' error, and here parallel spins are shown. The gap depends on the order: in MS2 and on the same k-points, the other state, with opposed spins and no net moment, has a gap that is 0.07 eV wider. The list leaves out further states, from −3.7 up.", "Band gap (MS2): 0.25 eV, indirect, from Γ to a point near k = (0, 0.31, 0.5). Both edges belong to the minority spin. The least direct gap within one spin is 0.26 eV, at the zone-boundary point k = (0, 0, 0.5). Here k is in the reciprocal axes of the conventional cell."]}, "run_times": {"this_calculation": ["VASP, MS2 single point, 7 runs (14 atoms, light settings): from 18 min (24 k-points) to 1.8 h (18 k-points, spin-polarised) on 4 vCPUs, summing to 6.0 h.", "VASP, MS2 single point, 14 runs (spin-polarised): from 13 min (28 atoms, 12 k-points, light settings) to 2.7 h (14 atoms, 96 k-points) on 16 vCPUs, summing to 19 h.", "The learned potential PET-OMat, finite-difference Hessian to precondition DFT's relaxation, 5 runs: from 10 s (14 atoms) to 13 s (28 atoms) on 4 vCPUs (AMD EPYC), summing to 56 s.", "VASP, MS2 relaxation, unfinished (14 atoms, 60 k-points, spin-polarised): 6.0 h on 16 vCPUs (AMD EPYC).", "VASP, MS2 relaxation, 3 runs (14 atoms, spin-polarised): from 1.7 h (30 k-points, 12 steps) to 2.0 h (18 k-points, 12 steps) on 16 vCPUs, summing to 5.4 h.", "VASP, MS2 relaxation, 2 runs (28 atoms, 18 k-points, spin-polarised): 80 min (4 steps) and 2.4 h (8 steps) on 32 vCPUs (AMD EPYC).", "VASP, MS2 single point with band energies (14 atoms, 60 k-points, bands at 174 k-points, spin-polarised): 2.0 h on 16 vCPUs (AMD EPYC).", "Together these used 656 vCPU-hours."]}}